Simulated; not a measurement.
{"formula": "AgHg2BSe4", "space_group": "I-4", "property": "surface energy and band edges", "of": {"face": "(1 1 0)", "terminations": ["Se, with AgHg at 0.38 Å beneath it as cut", "HgBSe2, with Se at 1.67 Å beneath it as cut"]}, "method": {"name": "r²SCAN+rVV10 on a slab", "program": "dft"}, "notes": ["The cut breaks 4.3 Hg–Se (2.66 to 2.71 Å), 2.2 Ag–Se (2.60 Å) and 2.2 B–Se (2.07 Å) bonds per nm², for the two new faces together.", "The slab's two sides differ, so its energy and stress are their means, and any pair of numbers is in the order of the terminations.", "The slab is bare and stoichiometric. A learned potential (PET-OMat) chose its cut.", "The values leave out spin–orbit coupling.", "The remaining notes are on the crystal's structure and ground state.", "r²SCAN+rVV10 puts Cu's and Ag's filled d levels too high, so such a compound's gap is typically 0.6 to 1.1 eV too narrow, and can close.", "With spin–orbit coupling a gap in r²SCAN+rVV10 is usually too narrow, so it needn't be nearer the real one than the gap without."], "caution": "Some of these results are doubtful; see the notes after them.", "structure": {"cell": {"a": 5.777, "c": 11.376}, "sites": [["Ag", "2a", 0, 0, 0], ["Hg", "2b", 0, 0, 0.5], ["Hg", "2c", 0, 0.5, 0.25], ["B", "2d", 0, 0.5, 0.75], ["Se", "8g", 0.1994, 0.2916, 0.8583]], "relaxed_in": "r²SCAN+rVV10", "starting_structure": "a calculated one from the Alexandria database", "slab": {"atoms": 40, "thickness_A": 20.4, "surface_cell": {"a": 7.0, "b": 7.0, "gamma": 108.6}}}, "values": {"mean_surface_energy_J_per_m2": null, "ionisation_energy_eV": null, "electron_affinity_eV": null}, "ground_state": {"method": "r²SCAN+rVV10", "program": "dft", "energy_above_hull_meV_per_atom": 49, "magnetic_order": "none"}, "notes_on_the_results": {"notes": ["As cut, the slab seems to have an electric field inside, from a polar cut or from charge that passes between its sides, and it wasn't relaxed. Another termination of this face needn't have one. Such a field tilts a slab's levels, and makes its energy depend on its thickness. So its figures are unreliable, and none is given as a value."], "on_the_method": {"known_error": "None applies, since it gives no value."}}, "run_times": {"this_property": ["The learned potential PET-OMat, first guess at the structure, which DFT may not use (8 atoms): 9 s on 4 vCPUs (AMD EPYC).", "The learned potential PET-OMat, screening and relaxations of candidate slabs, 4 runs (at most 128 atoms): from 1.7 min (1 face) to 8.9 min (13 faces) on 16 vCPUs (AMD EPYC), summing to 14 min.", "r²SCAN+rVV10 single point, 19 runs: from 20 s (48 atoms, 3 k-points, cell with vacuum) to 13 min (144 atoms, 20 k-points, cell with vacuum) on 16 vCPUs (AMD EPYC), summing to 45 min.", "r²SCAN+rVV10 single point, 9 runs: from 19 s (8 atoms, 144 k-points) to 2.8 min (48 atoms, 10 k-points, cell with vacuum) on 4 vCPUs, summing to 9.7 min.", "r²SCAN+rVV10 relaxation in a fixed cell, 2 runs (48 atoms, cell with vacuum): 7 s (8 k-points, 7 steps) and 7 s (6 k-points, 10 steps) on one H100 GPU.", "r²SCAN+rVV10 relaxation in a fixed cell, 2 runs (cell with vacuum): 3.2 min (80 atoms, 6 k-points, 10 steps) and 3.4 min (72 atoms, 8 k-points, 9 steps) on 16 vCPUs (AMD EPYC).", "r²SCAN+rVV10 single point with band energies, 2 runs (cell with vacuum): 3.8 min (80 atoms, 12 k-points, bands at 14 k-points) and 4.0 min (72 atoms, 10 k-points, bands at 22 k-points) on 16 vCPUs (AMD EPYC).", "r²SCAN+rVV10 single point with band energies, 2 runs (8 atoms, bands at 1 k-point): 10 s (75 k-points) and 10 s (5×5×5 k-mesh) on 4 vCPUs (AMD EPYC).", "HSE06 single point with band energies, 2 runs (8 atoms, 75 k-points): 31 s (bands at 2 k-points) and 33 s (bands at 3 k-points) on 16 vCPUs (AMD EPYC).", "HSE06 single point (8 atoms, 75 k-points): 37 s on 16 vCPUs (AMD EPYC).", "HSE06 single point (48 atoms, 3 k-points, cell with vacuum): 2.6 min on 16 vCPUs (AMD EPYC).", "Together these used 21 vCPU-hours and 14 s of an H100.", "These runs were for 7 cuts of its faces together."]}}